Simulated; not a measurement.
{"formula": "Sc4GeC2S", "space_group": "P-6m2", "property": "optical response and colour of a metal", "method": {"name": "r²SCAN", "program": "dft", "known_error": "In our tests on 21 metals, its reflectance near 633 nm missed the measured one by 4 percentage points in the median, but by 19 to 28 in copper, TiN and AuAl₂, and in an earlier test by 38 in VN."}, "notes": ["The spectrum is that of independent particles, without local fields or spin–orbit coupling. The free electrons' damping isn't calculated, but taken as 0.1 eV. The transitions between bands are smeared by 0.1 eV, and their lifetimes, which would smooth peaks and dips, are left out.", "A reflectance is a flat surface's at normal incidence, and the colour is that of its mirror reflection in daylight. They and ε are means over polarisations. The film is free-standing and has that mean ε, and the sunlight is AM1.5G. The sphere is far smaller than the wavelength, and a value for a range is a mean over photon energy.", "The lowest plasmon is taken as the first energy at which ε₁ rises through zero with an ε₂ under 2, or under 5 if that zero is sharp. The strongest peak of energy loss can lie far higher."], "structure": {"cell": {"a": 3.387, "c": 12.944}, "sites": [["Sc", "2g", 0, 0, 0.363], ["Sc", "2h", "1/3", "2/3", 0.1736], ["Ge", "1a", 0, 0, 0], ["C", "2i", "2/3", "1/3", 0.2674], ["S", "1d", "1/3", "2/3", 0.5]], "relaxed_in": "r²SCAN", "starting_structure": "a calculated one from the Open Quantum Materials Database"}, "values": {"unscreened_plasma_energy_of_free_electrons_eV": 3.47, "least_unscreened_plasma_energy_over_polarisations_eV": 0.09, "polarisation_of_plasmon_and_onset": "across c", "lowest_plasmon_eV": 0.93, "interband_onset_eV": 1.0, "width_of_clear_window_above_plasmon_eV": 0.08, "reflectance_percent": {"450 nm": 37, "550 nm": 45, "633 nm": 46, "650 nm": 46}, "permittivity_at_633_nm": {"ε1": 5.5, "ε2": 14}, "interband_ε2": {"0.5 eV": 0.0, "0.75 eV": 0.03, "1 eV": 1.1, "1.25 eV": 8.7, "1.5 eV": 16, "2 eV": 14, "3 eV": 9.6, "5 eV": 8.6}, "colour_CIELAB": {"L*": 73, "a*": -2, "b*": 8, "C*": 8}, "sunlight_absorbed_by_an_opaque_piece_percent": 55, "daylight_through_a_10_nm_film_percent": 34, "width_of_hyperbolic_range_eV": 0.58, "absorption_of_a_small_sphere_in_water_um2_per_um3": {"400 to 700 nm": 17, "700 to 1350 nm": 4.1}, "mean_interband_ε2_from_800_to_2500_nm": 5.0}, "ground_state": {"method": "r²SCAN", "program": "dft", "energy_above_hull_meV_per_atom": 27, "magnetic_order": "none"}, "notes_on_the_results": {"notes": ["The free electrons' plasma energy is 3.47 eV (4.3 across c and 0.1 along c). The plasmon is given for light polarised across c, where the crystal conducts best. With the transitions between bands, the lowest plasmon lies at 0.93 eV, where that polarisation's ε₁ rises through zero and ε₂, with the free electrons' part, is 2.4. With such a loss a zero counts only if its width is under a fifth of its energy, and this one's width is 0.07 eV, which depends on the assumed damping. By axis, the lowest plasmons are: 0.93 eV across c and none under 8 eV (a zero at 5.45 eV is too damped) along c.", "Up to 8 eV, the mean ε₂ of the transitions between bands has local peaks of 18 at 1.6 eV and 9.5 at 4.5 eV. For light polarised across c, the ε₂ of the transitions between bands first reaches 1 at 1.00 eV. It stays under 1 from the plasmon up to 1.00 eV, which is a clear window of 0.08 eV, less than the transitions are smeared by.", "At 633 nm, depending on the polarisation, it reflects 49% across c and 40% along c, a contrast of 9 points.", "Between 0.5 and 5 eV, a small sphere of it in water absorbs with its most prominent peak at 0.88 eV, where its cross-section for each volume is 24 μm² per μm³ and ε is −3.3 + 2.6i for the polarisation that absorbs most. By 5 eV that cross-section has risen further, to 46. The sphere's plasmon needs ε₁ near −3.5 and a small ε₂.", "From 0.3 eV, the lowest energy that is looked at, to 0.88 eV the crystal is hyperbolic: ε₁ is negative for one polarisation and positive for another, and in both larger in size than ε₂. The loss matters least at 0.58 eV, where ε is −35 + 9.0i across c and 16 + 0.01i along c. Its upper end is set by the negative ε₁, and just beyond it ε is −2.6 + 2.6i across c."]}, "run_times": {"this_property": ["r²SCAN single point with independent-particle optics (8 atoms, 676 k-points, 96 bands, k·p interpolation between the k-points): 72 s on 4 vCPUs (AMD EPYC)."]}}